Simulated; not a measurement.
{"formula": "MgTiAg2", "space_group": "Fm-3m", "property": "Bader charges", "method": {"name": "r²SCAN, with Bader's analysis of the density", "program": "our DFT code", "known_error": "In our tests on over 100 crystals, our DFT code's and VASP's mean charges of an element differed by 0.01 e in the median, and by about 0.3 e at most, in perchlorates, where our DFT code's match a calculation with all the electrons."}, "notes": ["A Bader charge is not an oxidation state: in a salt it's usually smaller, and in an alloy it also counts how the atoms share the space.", "Our own script averages the atoms' charges, and gives any maximum of the density on a bond between two like atoms of a non-metal or metalloid to those atoms.", "Electrons between the atoms, as in an electride, count as an atom's unless the density has a maximum there."], "caution": "The crystal's structure or ground state is in some doubt; see the notes after the results.", "structure": {"cell": {"a": 6.546}, "sites": [["Mg", "4a", 0, 0, 0], ["Ti", "4b", 0.5, 0.5, 0.5], ["Ag", "8c", 0.25, 0.25, 0.25]], "relaxed_in": "r²SCAN", "starting_structure": "a calculated one from the Alexandria database"}, "values": {"mean_charges_e": {"Mg": 1.57, "Ti": 1.28, "Ag": -1.42}, "mean_basin_volumes_Å3": {"Mg": 5.9, "Ti": 12.3, "Ag": 26.0}}, "ground_state": {"method": "r²SCAN", "program": "our DFT code", "energy_above_hull_meV_per_atom": 117, "magnetic_order": "antiferromagnetic"}, "notes_on_the_results": {"notes": ["The remaining notes are on the crystal's structure and ground state.", "Only some starts reach its moments, and DFT often gives such a metal moments that the real one lacks, so this one's may not be real.", "In its magnetic order, a distortion strains the crystal by up to 0.5%, which is averaged out in the structure that is given."]}, "run_times": {"this_property": ["Our DFT code, r²SCAN single point with Bader charges (8 atoms, 640 k-points, spin-polarised): 84 s on 4 vCPUs (Intel Xeon)."]}}